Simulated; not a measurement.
{"formula": "AgMg2Nb2O8", "space_group": "P-1", "property": "electric field gradients and quadrupole couplings", "method": {"name": "r²SCAN", "program": "dft", "known_error": "In our tests on 74 crystals, none a known magnet or with a U, 83 quadrupole couplings lay typically 10% from the measured ones, but small ones can be far off, and in four salts with nearly degenerate d orbitals Fe's Mössbauer splittings were mostly 1.6 to 3 times too large."}, "notes": ["The gradients are for atoms at rest. Vzz is the tensor's principal value of largest size. A coupling is the size of eQVzz/h, for the isotope's tabulated quadrupole moment Q (Stone, IAEA, INDC(NDS)-0833, 2021). A site's number counts its element's sites in the structure's order.", "The gradients are those of the magnetic state, whose order, uneven filling of the orbitals or slight distortion can give a site a gradient or an asymmetry that the structure's symmetry forbids. Where it makes a site's atoms differ, the largest is given. An NQR line leaves out the hyperfine field of that order, which would split it.", "The remaining notes are on the crystal's structure and ground state.", "r²SCAN can choose the wrong magnetic order, or give one to a crystal that really has none."], "caution": "Some of these results are doubtful; see the notes after them.", "values": {"sites": {"Ag": {"Vzz_1e21_V_per_m2": -11.8, "asymmetry": 0.14}, "Mg1": {"Vzz_1e21_V_per_m2": 1.65, "asymmetry": 0.32, "isotope": "25Mg", "quadrupole_coupling_size_MHz": 7.94, "highest_NQR_line_MHz": 2.34}, "Mg2": {"Vzz_1e21_V_per_m2": 1.28, "asymmetry": 0.39, "isotope": "25Mg", "quadrupole_coupling_size_MHz": 6.15, "highest_NQR_line_MHz": 1.79}, "Nb1": {"Vzz_1e21_V_per_m2": 8.56, "asymmetry": 0.31, "Vzz_axis": "at 30° to its shortest bond (to O)", "isotope": "93Nb", "quadrupole_coupling_size_MHz": 66.2, "highest_NQR_line_MHz": 10.9}, "Nb2": {"Vzz_1e21_V_per_m2": 8.27, "asymmetry": 0.65, "Vzz_axis": "at 14° to its shortest bond (to O)", "isotope": "93Nb", "quadrupole_coupling_size_MHz": 64.0, "highest_NQR_line_MHz": 10.3}, "O1": {"Vzz_1e21_V_per_m2": -2.53, "asymmetry": 0.17, "isotope": "17O", "quadrupole_coupling_size_MHz": 1.57, "highest_NQR_line_MHz": 0.468}, "O2": {"Vzz_1e21_V_per_m2": 5.56, "asymmetry": 0.32, "isotope": "17O", "quadrupole_coupling_size_MHz": 3.44, "highest_NQR_line_MHz": 1.01}, "O3": {"Vzz_1e21_V_per_m2": 5.31, "asymmetry": 0.17, "isotope": "17O", "quadrupole_coupling_size_MHz": 3.28, "highest_NQR_line_MHz": 0.98}, "O4": {"Vzz_1e21_V_per_m2": 1.91, "asymmetry": 0.8, "isotope": "17O", "quadrupole_coupling_size_MHz": 1.18, "highest_NQR_line_MHz": 0.323}, "O5": {"Vzz_1e21_V_per_m2": 1.86, "asymmetry": 0.41, "isotope": "17O", "quadrupole_coupling_size_MHz": 1.15, "highest_NQR_line_MHz": 0.334}, "O6": {"Vzz_1e21_V_per_m2": -4.89, "asymmetry": 0.47, "isotope": "17O", "quadrupole_coupling_size_MHz": 3.03, "highest_NQR_line_MHz": 0.873}, "O7": {"Vzz_1e21_V_per_m2": 1.54, "asymmetry": 0.96, "isotope": "17O", "quadrupole_coupling_size_MHz": 0.953, "highest_NQR_line_MHz": 0.254}, "O8": {"Vzz_1e21_V_per_m2": 1.82, "asymmetry": 0.9, "isotope": "17O", "quadrupole_coupling_size_MHz": 1.13, "highest_NQR_line_MHz": 0.303}}}, "structure": {"cell": {"a": 5.154, "b": 6.081, "c": 10.176, "alpha": 103.83, "beta": 91.02, "gamma": 90.75}, "sites": [["Ag", "2i", 0.249, 0.3392, 0.5014], ["Mg", "2i", 0.2481, 0.5891, 0.9565], ["Mg", "2i", 0.2542, 0.1295, 0.0398], ["Nb", "2i", 0.2345, 0.9722, 0.7426], ["Nb", "2i", 0.2641, 0.6952, 0.2543], ["O", "2i", 0.05, 0.9057, 0.1209], ["O", "2i", 0.0635, 0.2125, 0.6588], ["O", "2i", 0.0779, 0.7327, 0.6286], ["O", "2i", 0.1205, 0.444, 0.1133], ["O", "2i", 0.3782, 0.8485, 0.8866], ["O", "2i", 0.4158, 0.5403, 0.3708], ["O", "2i", 0.4439, -0.0116, 0.3406], ["O", "2i", 0.4537, 0.3053, 0.8837]], "relaxed_in": "r²SCAN", "starting_structure": "a calculated one from the Materials Project"}, "ground_state": {"method": "r²SCAN", "program": "dft", "energy_above_hull_meV_per_atom": 69, "magnetic_order": "antiferromagnetic"}, "notes_on_the_results": {"notes": ["By Löwdin's projections, Nb1's d orbitals hold 3.08 electrons, and dxy + dx²−y² − (dxz + dyz)/2 − dz² is −0.03, with z along the axis of Vzz; Nb2's d orbitals hold 3.05 electrons, and dxy + dx²−y² − (dxz + dyz)/2 − dz² is −0.02, with z along the axis of Vzz. These counts move charge from anions to cations, so they compare only between sites with like neighbours, and to about 0.03 electron. A positive imbalance makes Vzz more positive, but uneven p orbitals, which aren't counted, often outweigh it.", "Where the asymmetry is near 1, Vzz's sign and axis say little.", "The remaining notes are on the crystal's structure and ground state.", "Without a U, the gap in r²SCAN of a compound with moments on an open d shell can be several times too narrow."]}, "run_times": {"this_property": ["r²SCAN single point with electric field gradients (52 atoms, 60 k-points, spin-polarised): 70 s on 16 vCPUs (AMD EPYC).", "r²SCAN single point (52 atoms, 60 k-points, spin-polarised): 97 s on 16 vCPUs (AMD EPYC).", "Together these used 45 vCPU-minutes."]}}